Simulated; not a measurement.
{"title": "Co-reactant's ligand exchange, on α-cristobalite SiO₂(101) with 4.9 single silanols per nm²: first CoCl₂(tmeda) binds at O–H and loses Cl as HCl; and in this step H₂O replaces the grafted group's Cl with OH, releasing HCl", "sort": "co-reactant's ligand exchange", "process": "Steps of this sort occur in a co-reactant's half-cycle of atomic layer deposition. These molecules and this surface are one of many combinations that were calculated for comparison, and need not be a working process.", "equation": "O–CoCl(tmeda)* + H₂O → O–Co(OH)(tmeda)* + HCl", "notation": "A star marks what is bound to the surface. The atoms before a grafted atom count the surface's hydrogens that its ligands have taken, and it may be bonded to more. tmeda is tetramethylethylenediamine.", "surface": "α-cristobalite SiO₂(101) with 4.9 single silanols per nm², carrying the product of O–H* + CoCl₂(tmeda) → O–CoCl(tmeda)* + HCl. Its Co atom is bonded to one O of the face's own", "molecules": ["CoCl₂(tmeda), dichloro(tetramethylethylenediamine)cobalt", "H₂O, water", "HCl, hydrogen chloride"], "method": {"slab": "The slab was cut from the bulk crystal, with two sheets of tetrahedra. Its lowest layers are held at the bulk's places, and their cut bonds are capped with H. Its top was annealed with the learned potential PET-MAD-S 1.6, and r²SCAN+rVV10 then chose among several forms. The cell has r²SCAN+rVV10's own lattice constants. For this record DFT relaxed all but the 40 held atoms of the slab's 137 (CoSi₃₂C₆H₃₁N₂O₆₄Cl), in a periodic cell of 12.86 by 12.86 Å at 99° (1.63 nm²) that is 27.5 Å high.", "dft": "Plane-wave PAW DFT in our DFT code, with a cutoff of 540 eV (around which the plane waves fade out), the Γ point alone, Gaussian smearing of 0.01 eV and a dipole correction. Each gas is one molecule in a box, at the same cutoff. Structures were converged on r²SCAN+rVV10's own forces, to 0.03 eV/Å unless a doubt says otherwise, by our optimiser, in which a learned potential only chooses the next point. Each energy is then a single point with a search for lower electronic states, magnetic ones included. The values in HSE06-D3(BJ), rev-vdW-DF2, RPBE and ωB97M-V are such single points on r²SCAN+rVV10's structures, and not those methods' own minima or saddles. RPBE has no dispersion term, so can put a state that dispersion binds, as it does a large adsorbed molecule, far too high.", "search": "Paths were searched with the potential PET-MAD (PET-MAD-S 1.6, learned from r²SCAN without spin), with D3(BJ) added. From 3 choices of reacting atoms it relaxed 307 poses with the bonds half made, tried to climb from 52 of them to saddles, and drove the bonds from 30 other starts, and found 23 paths, repeats included. The choices were of these sorts: at the grafted Co, with the molecule's hydrogen going straight to the Cl; at the grafted Co, with the molecule's proton passed on by an OH bonded to one Si. A second learned potential made 168 further searches for saddles and relaxed 200 poses of the adsorbed gas. 4 of the lowest paths were then tried in DFT. The record gives one that runs downhill from the gas if there is one, and otherwise the lowest, preferring those without side reactions. A lower path, or another reaction altogether, may exist. Any barrier between the gas and the path's start wasn't searched for in DFT.", "zero_point_terms": "They are harmonic, from the vibrations of 11 atoms at and around the reacting bonds, with all the others held. Each is for r²SCAN+rVV10's own states, and needn't suit a method whose value is between others.", "warnings": "The optimiser's points go through the program's interface for dynamics, which can warn of a trajectory's energy whenever the search jumps to an unrelated structure. A real change of electronic state at a given structure shows against its single point, and is then listed as a doubt."}, "known_errors": ["This sort of step missed our check against measurements. Against 4 measured apparent activation energies, of silanes with silica's OH and of water with Al–CH₃, with zero-point terms added, r²SCAN+rVV10 was off by 0.27 eV on average (31% of their mean size), and too low in 2. On the same structures the error was 0.26 eV (30%) in HSE06-D3(BJ), 0.28 eV (33%) in rev-vdW-DF2, 0.48 eV (56%) in RPBE. Of 5 differences over 0.3 eV between those cases, r²SCAN+rVV10 had the right sign in 3, and was off by 0.45 eV (55%) on average. One reference was measured in supercritical CO₂, and one is our slope through two measured rates. No barrier of a metal precursor, or on a nitride, was checked. As a rough test of energies, one molecule's ligand exchanges in r²SCAN+rVV10 released this share of a whole cycle's measured heat, which includes the film's condensation: 72% for Al₂O₃.", "In 97 random steps of this kind, searched with one potential, a second search with twice the tries found a path more than 0.1 eV lower, or one with no barrier, in 16, where barriers averaged 0.9 eV. Three slower ones hadn't ended, and neither search can find a mechanism that wasn't among its routes.", "On our structures, mostly of non-metals, VASP's single points repeated 133 of r²SCAN+rVV10's barriers to 0.008 eV on average (1% of their mean size), and 159 reaction energies to 0.012 eV (1%). A finer k-mesh moved such values by under 0.01 eV on average (under 1%), and by 0.17 eV at most.", "Energies are electronic ones, extrapolated to no smearing, with no zero-point, thermal or entropy terms and no spin–orbit coupling. They hold for this slab and coverage, and the slab's size wasn't varied for this case."], "doubts": ["Some of these results are doubtful; see the notes after them."], "reacting_bonds": {"site_and_mechanism": "at the grafted Co, with the molecule's proton passed on by an OH bonded to one Si", "bonds_to_form": ["Co112–O138", "H139–O100", "H104–Cl113"], "bonds_to_break": ["O138–H139", "O100–H104"], "bonds_free_to_break_or_stay": ["Co112–Cl113"]}, "outcome": "No saddle was found. The atoms were dragged into the product's bonding, and fell out of it when they were let go. So as far as it was followed, the step needs only the rise to the products apart. The rest of the way to the gas wasn't calculated.", "values": [{"quantity": "rise with no saddle", "definition": "The energy of the products apart less that of the adsorbed complex. r²SCAN+rVV10 found no saddle on the way. The other methods didn't test for one.", "eV": null}, {"quantity": "adsorption energy", "definition": "The energy of the adsorbed complex less that of the reactants apart. It's negative where the gas binds, before it reacts. Only places near the reacting sites were searched.", "eV": {"r²SCAN+rVV10": -0.72, "HSE06-D3(BJ)": -0.63, "rev-vdW-DF2": -0.51, "RPBE": -0.1, "ωB97M-V": -0.74}, "agreement": "The slab's 4 methods with dispersion agree on the sign, and span 0.23 eV, or 32% of r²SCAN+rVV10's value. RPBE, without dispersion, has the same sign as r²SCAN+rVV10.", "zero_point_term_to_add_eV": {"r²SCAN+rVV10": 0.12}}, {"quantity": "reaction energy", "definition": "The energy of the products apart less that of the reactants apart. It's negative where the step releases energy. The surface after was relaxed from this path's end, and may not be in its lowest form.", "eV": {"r²SCAN+rVV10": 1.58, "HSE06-D3(BJ)": 2.03, "rev-vdW-DF2": 1.23, "RPBE": 1.65, "ωB97M-V": 1.9}, "agreement": "The slab's 4 methods with dispersion agree on the sign, and span 0.80 eV, or 51% of r²SCAN+rVV10's value. RPBE, without dispersion, has the same sign as r²SCAN+rVV10.", "zero_point_term_to_add_eV": {"r²SCAN+rVV10": -0.04}}, {"quantity": "reaction energy to the lowest product found", "definition": "The same equation's energy, to the lowest product of a separate search over sites and conformers, which a learned potential proposed and DFT relaxed. No path to that product was calculated. This case's series take this value. Its route or site, before it relaxed: at the grafted Co, with the molecule's proton passed on by an OH bonded to one Si. In it O100 is bonded to H139 and Si76; Co112 is bonded to O98, O138, N115 and N119; O138 is bonded to H140 and Co112; H139 is bonded to O100. Its total moment in r²SCAN+rVV10 is 3.0 μB, unlike that of the surface after the step.", "eV": {"r²SCAN+rVV10": 0.83, "HSE06-D3(BJ)": 0.93, "rev-vdW-DF2": 0.79, "RPBE": 0.84, "ωB97M-V": 0.88}, "agreement": "The slab's 4 methods with dispersion agree on the sign, and span 0.14 eV, or 17% of r²SCAN+rVV10's value. RPBE, without dispersion, has the same sign as r²SCAN+rVV10."}], "notes": ["In HSE06-D3(BJ) the atoms' moments differ much from r²SCAN+rVV10's in the surface after the step."], "states": {"about": "All of these are r²SCAN+rVV10's, unless a key names another method. An atom's number is its place in the cell, and a bonded neighbour is any atom within about 1.3 times the sum of the covalent radii, which at a saddle can be a mere contact. Energies count from the surface before the step, with any arriving gas far away. Stiff vibrations are the harmonic ones above 1300 cm⁻¹, of the atoms around the reacting bonds alone. Atoms' moments are Hirshfeld's. A slab's gap and edges are those of the whole thin slab at its k-points, surface states and underside included, so they aren't the material's own. Where a molecule has no bound empty level, its LUMO is a state of its box. The dipole is the whole cell's, and is positive where its positive end is on top.", "in_order": [{"state": "the surface before the step", "is": "a minimum", "lengths_Å": {"H104–Cl113": 2.16, "O100–H104": 0.97, "Co112–Cl113": 2.25}, "stiff_vibrations_per_cm": [3559], "bonded_neighbours_Å": {"O100": "H104 0.97, Si76 1.63", "H104": "O100 0.97", "Co112": "O98 1.85, N119 2.08, N115 2.09, Cl113 2.25", "Cl113": "Co112 2.25"}, "bader_charges_e": {"O100": -1.48, "H104": 0.62, "Co112": 1.23, "Cl113": -0.69}, "moments_muB": {"cell": 3.0, "Co112": 2.58, "O98": 0.11}, "gap_eV": {"r²SCAN+rVV10": 2.07, "HSE06-D3(BJ)": 4.87}, "band_edges_from_the_vacuum_eV": {"r²SCAN+rVV10": {"highest_filled": -4.63, "lowest_empty": -2.56}, "HSE06-D3(BJ)": {"highest_filled": -6.18, "lowest_empty": -1.3}}, "dipole_e_Å": 1.12}, {"state": "the arriving gas", "is": "a molecule of H₂O", "lengths_Å": {"O138–H139": 0.96}, "stiff_vibrations_per_cm": [1642, 3811, 3913], "bonded_neighbours_Å": {"O138": "H139 0.96, H140 0.96", "H139": "O138 0.96"}, "bader_charges_e": {"O138": -1.13, "H139": 0.57}, "homo_lumo_gap_eV": {"r²SCAN+rVV10": 7.22, "HSE06-D3(BJ)": 7.97}}, {"state": "the adsorbed complex", "is": "a minimum off the path, the lowest that was found with the gas whole, which may lie at another site", "energy_eV": -0.72, "lengths_Å": {"O138–H139": 0.98, "O138–Co112": 2.21, "H139–O106": 1.8}, "stiff_vibrations_per_cm": [1671, 3480, 3495, 3606], "bonded_neighbours_Å": {"O106": "H109 0.98, Si82 1.62", "Co112": "O98 1.88, O138 2.21, N119 2.15, N115 2.20, Cl113 2.33", "O138": "H140 0.97, H139 0.98, Co112 2.21", "H139": "O138 0.98"}, "bader_charges_e": {"O106": -1.47, "Co112": 1.3, "O138": -1.23, "H139": 0.63, "sum over the atoms from the gas": 0.02}, "moments_muB": {"cell": 3.0, "Co112": 2.64}, "gap_eV": {"r²SCAN+rVV10": 1.94, "HSE06-D3(BJ)": 4.76}, "dipole_e_Å": 0.92}, {"state": "the path's start", "is": "a minimum", "energy_eV": 0.21, "lengths_Å": {"Co112–O138": 1.96, "H139–O100": 1.73, "H104–Cl113": 2.01, "O138–H139": 1.0, "O100–H104": 1.0, "Co112–Cl113": 6.71}}, {"state": "the path's end", "is": "no minimum, but the point to which the atoms were dragged", "energy_eV": 1.34, "lengths_Å": {"Co112–O138": 1.84, "H139–O100": 1.01, "H104–Cl113": 1.29, "O138–H139": 1.62, "O100–H104": 2.57, "Co112–Cl113": 6.23}}, {"state": "the surface after the step", "is": "a minimum", "lengths_Å": {"Co112–O138": 1.84, "H139–O100": 1.0, "O138–H139": 1.69}, "stiff_vibrations_per_cm": [3110, 3791], "bonded_neighbours_Å": {"O100": "H139 1.00, Si76 1.61", "Co112": "O138 1.84, O98 1.87, N119 2.01, N115 2.02", "O138": "H140 0.96, Co112 1.84", "H139": "O100 1.00"}, "bader_charges_e": {"O100": -1.51, "Co112": 1.12, "O138": -1.17, "H139": 0.65}, "moments_muB": {"cell": 1.0, "Co112": 0.99}, "gap_eV": {"r²SCAN+rVV10": 2.15, "HSE06-D3(BJ)": 3.85}, "band_edges_from_the_vacuum_eV": {"r²SCAN+rVV10": {"highest_filled": -3.94, "lowest_empty": -1.8}, "HSE06-D3(BJ)": {"highest_filled": -4.73, "lowest_empty": -0.88}}, "dipole_e_Å": 1.23}, {"state": "the leaving gas", "is": "a molecule of HCl", "lengths_Å": {"H104–Cl113": 1.28}, "stiff_vibrations_per_cm": [2971], "bonded_neighbours_Å": {"H104": "Cl113 1.28", "Cl113": "H104 1.28"}, "bader_charges_e": {"H104": 0.29, "Cl113": -0.29}, "homo_lumo_gap_eV": {"r²SCAN+rVV10": 7.77, "HSE06-D3(BJ)": 8.29}}]}, "structures": {"about": "Positions in Å of the reacting groups and the atoms that hold them, with the vacuum along +z. The slab is periodic in its plane, so two bonded atoms may be printed a cell apart. The minima and saddles are r²SCAN+rVV10's.", "the path's start": "Si76 -0.45 1.04 12.41; O98 3.15 -1.35 13.87; O100 -0.18 1.22 14.00; H104 -0.73 1.89 14.51; Co112 2.25 -2.00 15.34; Cl113 -1.95 3.23 15.37; N115 1.35 -3.28 16.59; N119 3.95 -2.52 16.20; O138 0.51 -1.21 14.94; H139 0.40 -0.27 14.65; H140 -0.07 -1.73 14.35", "the surface after the step": "Si76 -0.46 1.09 12.37; O98 3.23 -1.21 13.83; O100 -0.15 1.52 13.90; Co112 2.21 -1.74 15.32; N115 1.25 -2.95 16.62; N119 3.90 -2.24 16.29; O138 0.69 -0.78 14.93; H139 0.23 0.76 14.41; H140 -0.11 -1.30 14.84"}, "notes_on_the_results": {"doubts": ["The total spin changes between the reactants apart and the path's start. The crossing between the spin states wasn't calculated, and may lie higher or slow the step.", "The path starts where Co112–Cl113 parted already. No path up to there was converged, so a higher saddle may come first.", "This path's product lies 0.8 eV above the lowest that was found in r²SCAN+rVV10, so the rise to it is this path's alone, and the step's may be far lower.", "The program warned of the electronic state or energy of the path's start (changed spin).", "The program warned of the electronic state or energy of the path's end (changed spin)."]}, "run_times": ["search for the lowest product with the learned potential PET-MAD and D3(BJ), 2 runs (139 to 140 atoms): 666 to 898 s each on 16 vCPUs (AMD EPYC).", "first guesses at the step's saddles with the learned potential PET-MAD and D3(BJ), 3 runs (139 to 140 atoms): 408 to 827 s each on 16 vCPUs (AMD EPYC, Intel Xeon).", "relaxations with a learned potential, and not DFT, 4 runs (137 to 140 atoms): 31 to 82 s each on one shared H100.", "checks of the proposed structures with the learned potential PET-MAD and D3(BJ), 4 runs (139 to 140 atoms): 67 to 708 s each on 8 vCPUs (AMD EPYC).", "r²SCAN+rVV10 relaxation in our DFT code, with the learned potential PET-MAD choosing the steps, 23 runs (112 to 140 atoms): 32 to 3,214 s each on 16 vCPUs (AMD EPYC, Intel Xeon).", "r²SCAN+rVV10 single point in our DFT code, with a search for lower electronic states, 25 runs (112 to 140 atoms): 43 to 1,727 s each on 16 vCPUs (AMD EPYC, AMD EPYC 9755, Intel Xeon, Intel Xeon 6975P-C, Intel Xeon Platinum 8488C).", "r²SCAN+rVV10 relaxation of a molecule in our DFT code, with the learned potential PET-MAD choosing the steps (27 atoms): 353 s on 16 vCPUs (AMD EPYC).", "r²SCAN+rVV10 single point of a molecule in our DFT code, with a search for lower electronic states (27 atoms): 64 s on 16 vCPUs (AMD EPYC).", "search for the step's paths with the learned potential PET-MAD and D3(BJ), 2 runs (140 atoms): 10,600 to 12,281 s each on 16 vCPUs (AMD EPYC).", "searches for saddles and their ends with a learned potential, and not DFT, 6 runs (140 atoms): 30 to 414 s each on one shared H100.", "turning groups about their bonds, with no energies, 2 runs: 2 to 4 s each on 4 vCPUs (AMD EPYC).", "r²SCAN+rVV10 relaxation of a molecule in our DFT code, with the learned potential PET-MAD choosing the steps, 3 runs (2 to 3 atoms): 12 to 35 s each on 8 vCPUs (AMD EPYC, Intel Xeon).", "r²SCAN+rVV10 single point of a molecule in our DFT code, with a search for lower electronic states, 3 runs (2 to 3 atoms): 12 to 34 s each on 8 vCPUs (AMD EPYC, Intel Xeon).", "r²SCAN+rVV10 search for saddles and their ends in our DFT code, with the learned potential PET-MAD choosing the steps, 2 runs (140 atoms): 19,224 to 42,355 s each on 16 vCPUs (Intel Xeon).", "rev-vdW-DF2 single point in our DFT code, with a search for lower electronic states, 4 runs (137 to 140 atoms): 104 to 507 s each on 16 vCPUs (AMD EPYC, Intel Xeon).", "RPBE single point in our DFT code, with a search for lower electronic states, 4 runs (137 to 140 atoms): 98 to 184 s each on 16 vCPUs (AMD EPYC 9755, Intel Xeon).", "HSE06-D3(BJ) single point in our DFT code, with a search for lower electronic states, 4 runs (137 to 140 atoms): 20 to 27 s each on one H100.", "ωB97M-V single point in our DFT code, with a search for lower electronic states, 4 runs (137 to 140 atoms): 59 to 66 s each on one H100.", "rev-vdW-DF2 single point of a molecule in our DFT code, with a search for lower electronic states, 3 runs (2 to 3 atoms): 10 to 19 s each on 8 vCPUs (AMD EPYC).", "RPBE single point of a molecule in our DFT code, with a search for lower electronic states, 3 runs (2 to 3 atoms): 6 to 14 s each on 8 vCPUs (AMD EPYC, Intel Xeon).", "HSE06-D3(BJ) single point of a molecule in our DFT code, with a search for lower electronic states, 3 runs (2 to 3 atoms): 12 to 20 s each on 8 vCPUs (AMD EPYC, AMD EPYC 9755, Intel Xeon).", "ωB97M-V single point of a molecule in our DFT code, with a search for lower electronic states, 3 runs (2 to 3 atoms): 34 to 54 s each on 8 vCPUs (AMD EPYC, Intel Xeon).", "r²SCAN+rVV10 force constants by finite differences in our DFT code, 5 runs (137 to 140 atoms): 1,728 to 2,860 s each on 16 vCPUs (AMD EPYC 9755, Intel Xeon).", "r²SCAN+rVV10 force constants by finite differences in our DFT code, 3 runs (2 to 3 atoms): 34 to 43 s each on 8 vCPUs (AMD EPYC, Intel Xeon).", "rev-vdW-DF2 single points on 2 structures in our DFT code, with a search for lower electronic states (140 atoms): 364 s on 16 vCPUs (Intel Xeon).", "RPBE single points on 2 structures in our DFT code, with a search for lower electronic states (140 atoms): 350 s on 16 vCPUs (Intel Xeon).", "HSE06-D3(BJ) single points on 2 structures in our DFT code, with a search for lower electronic states (140 atoms): 67 s on one H100.", "ωB97M-V single points on 2 structures in our DFT code, with a search for lower electronic states (140 atoms): 142 s on one H100."]}